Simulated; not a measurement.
{"formula": "KEuSiS4", "space_group": "P2_1", "property": "Bader charges", "method": {"name": "r²SCAN, with Bader's analysis of the density", "program": "our DFT code", "known_error": "In our tests on over 100 crystals, our DFT code's and VASP's mean charges of an element differed by 0.01 e in the median, and by about 0.3 e at most, in perchlorates, where our DFT code's match a calculation with all the electrons."}, "notes": ["A Bader charge is not an oxidation state: in a salt it's usually smaller, and in an alloy it also counts how the atoms share the space.", "Our own script averages the atoms' charges, and gives any maximum of the density on a bond between two like atoms of a non-metal or metalloid to those atoms.", "The remaining notes are on the crystal's structure and ground state.", "r²SCAN puts Eu's filled 4f levels too high, which narrows the gap of a compound of divalent Eu or closes it, and its volume can be 5% too small. It also binds trivalent Eu too weakly, by about 0.6 eV for each Eu atom beyond its usual error, in our test against measurement.", "Beside the open 4f shell of trivalent Ce, Eu or Yb, the gap in r²SCAN usually opens at the 4f levels, and was 4 to 8 times too narrow in our tests on five oxides.", "r²SCAN can choose the wrong magnetic order, or give one to a crystal that really has none."], "caution": "The crystal's structure or ground state is in some doubt; see the notes after the results.", "structure": {"cell": {"a": 6.569, "b": 6.721, "c": 8.583, "beta": 107.27}, "sites": [["K", "2a", 0.2308, 0, 0.4341], ["Eu", "2a", 0.2665, 0.0304, 0.9449], ["Si", "2a", 0.2822, 0.482, 0.1807], ["S", "2a", 0.0856, 0.4328, 0.9378], ["S", "2a", 0.0894, 0.4787, 0.3373], ["S", "2a", 0.4833, 0.7539, 0.772], ["S", "2a", 0.4654, 0.7469, 0.2064]], "relaxed_in": "r²SCAN", "starting_structure": "a measured one from the Crystallography Open Database"}, "values": {"mean_charges_e": {"K": 0.86, "Eu": 1.8, "Si": 2.71, "S": -1.34}, "mean_basin_volumes_Å3": {"K": 22.4, "Eu": 18.1, "Si": 5.4, "S": 33.6}}, "ground_state": {"method": "r²SCAN", "program": "our DFT code", "energy_above_hull_meV_per_atom": 0, "magnetic_order": "ferromagnetic", "kind_of_order_is_decided_in_this_method": false}, "notes_on_the_results": {"notes": ["The remaining notes are on the crystal's structure and ground state.", "Its Eu has a moment of about 6 μB, which marks it as trivalent, or nearly so. The real trivalent ion has no moment in its ground state, since its orbital moment, which is left out here, cancels its spin. r²SCAN also puts its one empty majority-spin 4f level at or just above the Fermi level, which closes any real gap or makes it far too narrow.", "The magnetic order is undecided, since the lowest states are too close to rank with confidence."]}, "run_times": {"this_property": ["Our DFT code, r²SCAN single point with Bader charges (14 atoms, 240 k-points, spin-polarised): 1.7 min on 16 vCPUs (AMD EPYC)."]}}